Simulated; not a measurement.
{"series": "on α-cristobalite SiO₂(101) with 4.9 single silanols per nm²: first LaCp₃ binds at O–H and loses Cp as CpH; then H₂O replaces the grafted group's Cp with OH, releasing CpH (twice); and in this step M(NMe₂)₄ binds at the grafted group's O–H and loses NMe₂ as HNMe₂", "what_changes": "the central atom M", "about": "These values are gathered from the members' own records, and the series may have further members that aren't given here. A pair of members is compared in the methods that have both. The methods disagree on it if two put it in opposite orders, each by more than any stated margin, and it's otherwise too close to tell if one is within that margin. Signs are counted likewise. A percentage is null where the mean size is within the margin. Agreement between methods doesn't show that they're right.", "quantities": [{"quantity": "the largest rise on the whole way from the reactants to the products, any desorption included, in eV", "methods_and_checks": ["Plane-wave PAW DFT on slabs in VASP 6.6.1, with no zero-point terms. A learned potential proposed the structures, r²SCAN+rVV10 converged them, and any other method is a single point on those. This sort of step missed our check against measurements. Against 4 measured apparent activation energies, of silanes with silica's OH and of water with Al–CH₃, with zero-point terms added, r²SCAN+rVV10 was off by 0.27 eV on average (31% of their mean size), and too low in 2. On the same structures the error was 0.26 eV (30%) in HSE06-D3(BJ), 0.28 eV (33%) in rev-vdW-DF2, 0.48 eV (56%) in RPBE. Of 5 differences over 0.3 eV between those cases, r²SCAN+rVV10 had the right sign in 3, and was off by 0.45 eV (55%) on average. One reference was measured in supercritical CO₂, and one is our slope through two measured rates. No barrier of a metal precursor, or on a nitride, was checked. As a rough test of energies, one molecule's ligand exchanges in r²SCAN+rVV10 released this share of a whole cycle's measured heat, which includes the film's condensation: 72% for Al₂O₃. These checks, and any counts of repeated searches, are from calculations in our DFT code, another code. On our DFT code's structures for 81 cases, VASP's barriers and energies differed from that code's by a mean 0.016 eV in r²SCAN+rVV10 (1.4% of their mean size), by 0.009 eV or less in HSE06-D3(BJ) and RPBE (under 1%), and by 0.031 eV in rev-vdW-DF2 (3%). In the 38 quickest of 64 cases that were repeated whole, r²SCAN+rVV10's values differed by a median 0.013 eV (1%). But three of those searches ended with another path or site, and had values up to fourfold, or 1.5 eV, apart. RPBE has no dispersion term, so can put a state that dispersion binds, as it does a large adsorbed molecule, far too high. The methods' agreement is therefore also counted without it."], "agreement": {"margin": 0.03, "all methods but RPBE": {"on_each_pair's_order": {"agree": 1, "disagree": 0}}, "all methods": {"on_each_pair's_order": {"agree": 1, "disagree": 0}}, "HSE06-D3(BJ) against r²SCAN+rVV10": {"on_each_pair's_order": {"agree": 1, "disagree": 0}, "mean_difference": -0.135, "mean_absolute_difference_as_percent_of_the_mean_size": 13.2}, "rev-vdW-DF2 against r²SCAN+rVV10": {"on_each_pair's_order": {"agree": 1, "disagree": 0}, "mean_difference": -0.12, "mean_absolute_difference_as_percent_of_the_mean_size": 11.7}, "RPBE against r²SCAN+rVV10": {"on_each_pair's_order": {"agree": 1, "disagree": 0}, "mean_difference": -0.655, "mean_absolute_difference_as_percent_of_the_mean_size": 63.9}}}, {"quantity": "the adsorption energy, in eV"}, {"quantity": "the reaction energy, in eV"}]}